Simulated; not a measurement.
{"formula": "Ir2PtGe4", "space_group": "C2/m", "property": "orbital make-up of the electronic states", "method": {"name": "r²SCAN, with Löwdin's projections of the states", "program": "our DFT code", "known_error": "In our tests on 61 crystals, our DFT code and VASP agreed within 0.05 eV on a centre and 1 point on a share nine times in ten, but another choice of orbitals often changes a share by 10 to 60% of itself, and typically moves a centre by 0.1 eV, or by 0.3 for an early metal's d and 0.7 for a metal's p."}, "notes": ["Our DFT code projects the states on free atoms' orbitals, made orthogonal by Löwdin's method, and our own script averages over energy, so counts and shares are approximate.", "A shell's centre is the mean energy of the middle 80% of its filled states, over all its element's atoms, and its marks are the means around their 10% and 90% points. Its count includes its share of the bonds, so a formally empty shell has one too.", "Energies are from the Fermi level, and states are counted down to −12 eV, or −17 for Ge 4s and Ge 4p. A shell may have gaps between its marks, so its centre is a mean and needn't be a level. Weight in a distant band can pull a mark far out, and the centre too.", "Densities of states are of both spins, and are converged to about 5%, except beside narrow peaks and in dips. Those at the Fermi level are averaged over about 0.1 eV, so beside a steep edge they take in its tail.", "The rest of the states lies in shells that aren't named, such as most elements' outer s, or in no orbital, as between the atoms. Most metals' empty p shells aren't projected on, so their neighbours' counts and shares take in part of that weight.", "These states are calculated without spin–orbit coupling, which would split Ir 5d and Pt 5d."], "structure": {"cell": {"a": 12.136, "b": 3.653, "c": 6.195, "beta": 114.26}, "sites": [["Ir", "4i", 0.2546, 0, 0.3061], ["Pt", "2a", 0, 0, 0], ["Ge", "4i", 0.163, 0, 0.848], ["Ge", "4i", 0.4005, 0, 0.7042]], "relaxed_in": "r²SCAN", "starting_structure": "a calculated one from the Alexandria database"}, "values": {"filled_shells": {"Ir 5d": {"electrons_per_atom": 8.1, "centre_eV": -3.1, "lower_mark_eV": -6.0, "upper_mark_eV": -1.2}, "Pt 5d": {"electrons_per_atom": 8.9, "centre_eV": -4.42, "lower_mark_eV": -6.6, "upper_mark_eV": -2.3}, "Ge 4s": {"electrons_per_atom": 1.5, "centre_eV": -8.89, "lower_mark_eV": -11.2, "upper_mark_eV": -3.2}, "Ge 4p": {"electrons_per_atom": 2.6, "centre_eV": -3.82, "lower_mark_eV": -7.6, "upper_mark_eV": -0.8}}, "states_at_the_fermi_level_per_eV_per_atom": 0.26, "mean_states_per_eV_per_atom_in_ranges_from_the_fermi_level": {"−1.5 to 0 eV": 0.48, "−0.3 to 0 eV": 0.32, "0 to 0.3 eV": 0.2, "0 to 1.5 eV": 0.27}, "shares_at_the_fermi_level_percent": {"Ge 4p": 51, "Ir 5d": 30, "Pt 5d": 7, "Ge 4s": 6, "the rest": 6}, "states_at_the_fermi_level_per_eV_per_atom_of_its_element": {"Ir 5d": 0.27, "Pt 5d": 0.12, "Ge 4s": 0.028, "Ge 4p": 0.23}}, "ground_state": {"method": "r²SCAN", "program": "our DFT code", "energy_above_hull_meV_per_atom": 56, "magnetic_order": "none"}, "notes_on_the_results": {"notes": ["Within 1.5 eV of the Fermi level the density of states, per eV and atom and averaged over about 0.1 eV, is highest (0.69) at −1.30 eV. Within 1.5 eV of the Fermi level it is lowest (0.17) at +0.35 eV."]}, "run_times": {"this_property": ["Our DFT code, r²SCAN single point with density of states (7 atoms, 700 k-points, 4,332-point k-mesh for the density of states): 34 s on 16 vCPUs (AMD EPYC)."]}}